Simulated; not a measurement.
{"material": "P-3m1 Ta₂C(01-11) on C2/m NbSb₂(20-1)", "family": "joints between two conductors", "design": {"substrate": "NbSb2", "film": "Ta2C", "fit": 1}, "method": "One abrupt interface between two stoichiometric slabs in vacuum, at 0 K, with the film strained to the substrate. Indices are on the axes of each space group's standard setting. Each crystal was relaxed beforehand in r²SCAN+rVV10 in VASP. The learned potential PET-MAD ranked its faces and endings, and with D3 chose the arrangement, and but for magnetic metals and some other magnets set the film's thinning and inner displacements and each slab's far face, which DFT holds as they are. r²SCAN+rVV10 in our DFT code (PAW, 480 eV, dipole correction) relaxed up to 6 Å on each side of the interface, and the same atoms of each slab alone, for up to three pairs of endings. The values are those of the pair with the highest work of separation less the cost of its two cuts, which is the potential's less what the bare slabs gain in DFT.", "check_against_measurements": {"summary": "The works were compared with published values for 30 pairs. The 6 pairs of solid elements, whose values rest on estimated surface energies, were 0.27 J/m² off (root mean square), but the 24 of a metal on a carbide, nitride or boride, mostly measured as liquid drops and then raised by 28% (the median by which the solid metals' calculated surface energies exceed their liquids' measured surface tensions), were 1.3 J/m² too high on average, and their differences hardly beat predicting none (1.15 against 1.26 J/m²). The work functions of 41 faces, nearly all of elements, were 0.31 eV off, and 0.11 eV too low on average. Works between other compounds, and the distance, are unchecked. About a fifth of the library was added after this comparison: most of its magnets, ordered alloys and semimetals, every crystal of over 24 atoms, and those with Pr, Nd or a noble gas.", "properties": {"work of separation": {"bar": "missed, with an error in a change of 1.18 J/m², against a bar of 0.45 and 1.44 for predicting no change", "least_change_taken_as_resolved": "1.45 J/m²"}, "contact potential": {"bar": "missed, with an error in a change of 0.41 eV, against a bar of 0.30 and 0.82 for predicting no change", "least_change_taken_as_resolved": "0.45 eV"}}}, "warnings": ["Nothing tests how far the two crystals would react in time, or whether this interface could be grown. Other faces, endings or oxygen contents can give very different values."], "caution": "Some of these results are doubtful; see the notes after them.", "substrate": {"formula": "NbSb2", "space_group": "C2/m", "lattice_lengths_A": [10.262, 3.658, 8.371], "face": "(20-1)", "cells_in_the_ending": 1, "outer_planes_before_relaxing": "Sb, Sb at 0.3 Å, Nb at 1.0 Å, Nb at 2.1 Å", "on_the_relaxed_bare_face": "each element's outermost atom lies at a depth of 0.0 Å for Sb and 1.0 Å for Nb", "bare_work_function_eV": 4.82}, "film": {"formula": "Ta2C", "space_group": "P-3m1", "lattice_lengths_A": [3.103, 3.103, 4.935], "face": "(01-11)", "cells_in_the_ending": 1, "outer_planes_before_relaxing": "TaC, Ta at 0.4 Å, TaC at 2.5 Å, Ta at 2.7 Å", "on_the_relaxed_bare_face": "each element's outermost atom lies at a depth of 0.0 Å for C and 0.1 Å for Ta", "note": "The lattice lengths are the unstrained crystal's, and the bare levels the strained film's.", "bare_work_function_eV": 4.55}, "fit": "3 cells of Ta₂C(01-11) on 2 of NbSb₂(20-1), with [1-101] along [010], in 53.4 Å² and 81 atoms; the film is strained by +4.5% and −2.2% in the plane and −0.8% along its normal", "values": {"work_of_separation_J_per_m2": 2.45, "shortest_distance_across_A": 2.57, "contact_potential_eV": -0.28}, "standard_errors": {}, "definitions": {"work_of_separation_J_per_m2": "The energy to part the interface into two relaxed slabs, with the film still strained.", "shortest_distance_across_A": "The shortest distance between an atom of the substrate and one of the film.", "contact_potential_eV": "The film's work function less the substrate's, on the bare faces that join."}, "search": ["the learned potential PET-MAD, with D3's dispersion, relaxed 32 placings, and has a work of separation of 2.73 J/m² for this one", "NbSb₂ ends, before relaxing and in one cell of its face, in Sb, Sb at 0.3 Å, Nb at 1.0 Å, Nb at 2.1 Å", "Ta₂C ends, before relaxing and in one cell of its face, in TaC, Ta at 0.4 Å, TaC at 2.5 Å, Ta at 2.7 Å"], "other_endings": [], "bonding": "shortest distance across 2.57 Å (C–Sb, the film's atom first); contacts within 1.17 times their covalent radii and 0.7 Å of both atoms' shortest: Ta–Sb 18.7 per nm² at 2.77–3.16 Å, Ta–Nb 7.5 per nm² at 3.40–3.47 Å", "structure": {"cell_A": [[-7.316, 0.0, 0.0], [-1.829, -7.305, 0.0], [0.0, 0.0, 38.4]], "symbols": "Sb Sb Nb Nb Sb Sb Sb Sb Nb Nb Sb Sb Sb Sb Nb Nb Sb Sb Sb Sb Nb Nb Sb Sb Sb Sb Nb Nb Sb Sb Sb Sb Nb Nb Sb Sb Ta C Ta Ta C Ta Ta C Ta Ta C Ta Ta C Ta Ta C Ta Ta C Ta Ta C Ta Ta C Ta Ta C Ta Ta C Ta Ta C Ta Ta C Ta Ta C Ta Ta C Ta", "substrate_atoms": 36, "positions_from_the_learned_potential_A": [[-5.49, -0.78, 6.86], [-5.49, -4.89, 7.11], [-3.67, -2.78, 7.93], [-5.49, -7.18, 9.03], [-3.66, -5.09, 9.57], [-5.49, -1.94, 9.96], [-3.66, -0.05, 11.93], [-3.66, -4.21, 12.25], [-5.49, -2.12, 12.89], [-3.66, -6.5, 14.04], [-5.49, -4.41, 14.68], [-3.66, -1.27, 15.0], [-3.64, -6.66, 17.02], [-5.47, -3.63, 17.34], [-3.7, -1.46, 17.92], [-5.46, -5.87, 19.47], [-3.66, -3.69, 19.86], [-5.63, -0.74, 19.9], [-1.83, -0.78, 6.86], [-1.83, -4.89, 7.11], [-7.32, -2.78, 7.93], [-1.83, -7.18, 9.03], [-7.32, -5.09, 9.57], [-1.83, -1.94, 9.96], [-7.32, -0.05, 11.93], [-7.32, -4.21, 12.25], [-1.83, -2.12, 12.89], [-7.32, -6.5, 14.04], [-1.83, -4.41, 14.68], [-7.32, -1.27, 15.0], [-7.32, -6.65, 17.05], [-1.83, -3.58, 17.33], [-7.29, -1.5, 17.84], [-1.83, -5.78, 19.24], [-7.28, -3.75, 19.82], [-1.75, -0.67, 19.73], [-4.26, -5.91, 31.46], [-0.88, -3.14, 31.54], [-8.5, -5.26, 31.25], [-0.78, -3.03, 29.22], [-8.44, -5.19, 29.14], [-3.3, -4.92, 28.97], [-8.26, -5.04, 26.95], [-3.11, -4.8, 26.78], [-3.44, -6.99, 26.62], [-2.93, -4.68, 24.6], [-3.27, -6.85, 24.41], [-7.27, -4.16, 24.38], [-3.15, -6.73, 22.23], [-1.59, -1.63, 22.09], [-1.91, -3.78, 22.06], [-0.6, -1.04, 31.46], [-6.37, -5.58, 31.54], [-4.84, -0.39, 31.25], [-6.27, -5.46, 29.22], [-4.78, -0.32, 29.14], [-6.96, -0.05, 28.97], [-4.6, -0.17, 26.95], [-8.59, -7.23, 26.78], [-7.1, -2.12, 26.62], [-8.42, -7.1, 24.59], [-6.92, -1.97, 24.45], [-5.43, -6.59, 24.26], [-6.81, -1.92, 22.33], [-7.13, -4.06, 22.23], [-7.43, -6.17, 21.99], [-6.09, -3.47, 31.46], [-2.71, -0.71, 31.54], [-3.01, -2.83, 31.25], [-2.61, -0.59, 29.22], [-2.95, -2.76, 29.14], [-5.13, -2.49, 28.97], [-2.78, -2.6, 26.95], [-4.94, -2.36, 26.78], [-5.27, -4.56, 26.62], [-4.73, -2.23, 24.58], [-5.1, -4.42, 24.44], [-1.79, -1.7, 24.31], [-5.03, -4.32, 22.28], [-5.3, -6.44, 21.99], [-3.7, -1.32, 21.88]], "relaxed_positions_A": [[-5.49, -0.78, 6.86], [-5.49, -4.89, 7.11], [-3.67, -2.78, 7.93], [-5.49, -7.18, 9.03], [-3.66, -5.09, 9.57], [-5.49, -1.94, 9.96], [-3.66, -0.05, 11.93], [-3.66, -4.21, 12.25], [-5.49, -2.12, 12.89], [-3.66, -6.5, 14.04], [-5.49, -4.41, 14.68], [-3.66, -1.27, 15.0], [-3.68, -6.66, 17.01], [-5.5, -3.58, 17.36], [-3.71, -1.46, 17.95], [-5.54, -5.8, 19.17], [-3.67, -3.72, 19.99], [-5.59, -0.72, 19.99], [-1.83, -0.78, 6.86], [-1.83, -4.89, 7.11], [-7.32, -2.78, 7.93], [-1.83, -7.18, 9.03], [-7.32, -5.09, 9.57], [-1.83, -1.94, 9.96], [-7.32, -0.05, 11.93], [-7.32, -4.21, 12.25], [-1.83, -2.12, 12.89], [-7.32, -6.5, 14.04], [-1.83, -4.41, 14.68], [-7.32, -1.27, 15.0], [-7.34, -6.65, 17.04], [-1.86, -3.57, 17.41], [-7.34, -1.45, 17.88], [-1.83, -5.82, 19.3], [-7.33, -3.7, 19.85], [-1.86, -0.59, 19.8], [-4.07, -6.0, 31.59], [-0.69, -3.24, 31.67], [-8.31, -5.35, 31.38], [-0.59, -3.12, 29.35], [-8.25, -5.29, 29.27], [-3.11, -5.02, 29.1], [-8.07, -5.13, 27.08], [-2.92, -4.89, 26.91], [-3.25, -7.09, 26.74], [-2.76, -4.77, 24.71], [-3.11, -6.95, 24.56], [-7.12, -4.27, 24.5], [-3.02, -6.87, 22.39], [-1.45, -1.74, 22.3], [-1.77, -3.88, 22.15], [-0.41, -1.13, 31.59], [-6.18, -5.67, 31.67], [-4.65, -0.48, 31.38], [-6.08, -5.56, 29.35], [-4.59, -0.42, 29.27], [-6.77, -0.15, 29.1], [-4.41, -0.26, 27.08], [-8.4, -7.32, 26.91], [-6.91, -2.22, 26.74], [-8.25, -7.2, 24.71], [-6.76, -2.08, 24.57], [-5.29, -6.72, 24.45], [-6.68, -2.04, 22.45], [-6.97, -4.16, 22.35], [-7.29, -6.25, 22.12], [-5.9, -3.56, 31.59], [-2.52, -0.8, 31.67], [-2.82, -2.92, 31.38], [-2.42, -0.69, 29.35], [-2.76, -2.85, 29.27], [-4.94, -2.58, 29.1], [-2.59, -2.7, 27.08], [-4.75, -2.45, 26.91], [-5.08, -4.65, 26.74], [-4.57, -2.32, 24.7], [-4.94, -4.52, 24.58], [-1.63, -1.82, 24.46], [-4.89, -4.46, 22.44], [-5.16, -6.57, 22.24], [-3.57, -1.42, 22.05]], "largest_force_eV_per_A": 0.034}, "notes_on_the_results": {"warnings": ["NbSb₂ has few states at its Fermi level, which its faces, strain or doping can therefore move, and it's calculated without spin–orbit coupling."]}, "run_times": ["structure search with the learned potential PET-MAD and D3 (81 atoms): 129 s on 16 vCPUs (AMD EPYC).", "r²SCAN+rVV10 relaxation of a slab in our DFT code, 3 runs (36 to 81 atoms): 71 to 233 s each on 16 vCPUs (AMD EPYC).", "r²SCAN+rVV10 single point of a slab in our DFT code (81 atoms): 181 s on 60 vCPUs (Intel Xeon).", "r²SCAN+rVV10 single point of a slab in our DFT code, 2 runs (36 to 45 atoms): 75 to 126 s each on 16 vCPUs (AMD EPYC, Intel Xeon)."]}